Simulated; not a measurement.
{"formula": "ZnNiGe2O6", "space_group": "P2_1/c", "property": "relaxed structure and formation energy", "method": {"name": "r²SCAN+U (U = 2.4 eV on Ni)", "program": "dft", "known_error": "On oxides and halides with a U in our tests, it missed measured formation enthalpies by 0.03 eV per atom and volumes by 1% on average. Its competing phases and elements may have used any of our builds. Put on one zero, their energies agreed within 0.13 meV per atom in nine of ten, but about one magnetic run in fifty ended in another state."}, "notes": ["A learned potential took the relaxation's first steps, and DFT finished it. No distortion of lower symmetry was looked for, except any that an order of spins or orbitals brings, so the crystal may be unstable against one.", "The hull is built from a list of measured and predicted phases of these elements, in the same method. Most of those were relaxed by a learned potential and then loosely by DFT, which in a few left the potential's cell as it was.", "The energies of the metals with a U, and of O₂, F₂ and Cl₂, each have a shift that is fitted to measured formation enthalpies.", "A label such as Ge1 counts that element's sites, in the structure's order.", "The formation energy is relative to hcp Zn, Ni's fitted energy, diamond Ge and O₂'s fitted energy.", "In our tests on oxides of divalent Mn or Ni, the gap in r²SCAN with a U was mostly too narrow, by up to 1.8 eV.", "r²SCAN+U can choose the wrong magnetic order, or give one to a crystal that really has none."], "structure": {"cell": {"a": 9.62, "b": 9.019, "c": 5.367, "beta": 102.84}, "sites": [["Zn", "4e", 0.2437, -0.0026, 0.4546], ["Ni", "4e", 0.247, 0.1583, 0.9626], ["Ge", "4e", 0.0579, 0.6618, 0.3262], ["Ge", "4e", 0.4552, 0.6568, 0.7464], ["O", "4e", 0.1128, 0.6817, 0.6656], ["O", "4e", 0.129, 0.1653, 0.243], ["O", "4e", 0.1394, 0.5083, 0.2323], ["O", "4e", 0.3594, 0.1645, 0.6825], ["O", "4e", 0.3749, 0.015, 0.2045], ["O", "4e", 0.3818, 0.7138, 1.0074]], "relaxed_in": "r²SCAN+U (U = 2.4 eV on Ni)", "before_relaxation": {"source": "a calculated one from the Materials Project", "space_group": "P2_1/c", "cell": {"a": 9.703, "b": 9.16, "c": 5.457, "beta": 102.29}, "sites": [["Zn", "4e", 0.2464, 0.0001, 0.4543], ["Ni", "4e", 0.2467, 0.1557, 0.9616], ["Ge", "4e", 0.0556, 0.6622, 0.315], ["Ge", "4e", 0.4548, 0.6578, 0.7379], ["O", "4e", 0.1093, 0.6834, 0.6511], ["O", "4e", 0.1316, 0.1659, 0.2449], ["O", "4e", 0.1404, 0.509, 0.2287], ["O", "4e", 0.3599, 0.1661, 0.685], ["O", "4e", 0.3743, 0.0133, 0.2011], ["O", "4e", 0.3805, 0.7179, 0.9952]]}}, "values": {"formation_energy_eV_per_atom": -1.74, "energy_above_hull_meV_per_atom": 53, "band_gap_eV": 2.67, "gap_is_direct": true, "least_direct_gap_eV": 2.67, "density_g_per_cm3": 5.35, "volume_Å3_per_atom": 11.35, "magnetic_order": "antiferromagnetic", "kind_of_order_is_decided_in_this_method": true, "net_moment_μB_per_formula_unit": 0.0, "dimensions_of_bonding": 3, "is_polar": false, "nearest_neighbours_Å": {"Ge–O": 1.72, "Zn–O": 1.97, "Ni–O": 2.04}, "neighbours": {"Zn": "6 O at 1.97 to 2.39 Å [ZnO₆ octahedron, uneven bonds, angles 74 to 108°]", "Ni": "6 O at 2.04 to 2.15 Å [NiO₆ octahedron, angles 82 to 100°]", "Ge1 and Ge2": "4 O at 1.72 to 1.79 Å [GeO₄ tetrahedron, angles 97 to 118°]", "O1 and O6": "2 Ge at 1.76 to 1.79 Å (121 to 127° apart) and 1 Zn at 2.30 to 2.39 Å", "O2 and O4": "1 Ge at 1.74 to 1.75 Å, 1 Zn at 2.06 to 2.10 Å and 2 Ni at 2.04 to 2.15 Å", "O3 and O5": "1 Ge at 1.72 Å, 1 Zn at 1.97 to 2.04 Å and 1 Ni at 2.04 to 2.07 Å"}, "shortest_distances_of_other_pairs_Å": {"Zn–Ge": 2.89, "Zn–Ni": 3.02, "Ge–Ge": 3.12, "Ni–Ni": 3.15, "Ni–Ge": 3.3}, "lowest_mixture_of_other_formulas": [{"formula": "ZnNiGeO4", "space_group": "P4_122", "share_of_atoms": 0.7, "formation_energy_eV_per_atom": -1.739, "structure_is_from": "OQMD"}, {"formula": "GeO2", "space_group": "P4_2/mnm", "share_of_atoms": 0.3, "formation_energy_eV_per_atom": -1.917, "structure_is_from": "the Materials Project"}], "energy_above_that_mixture_meV_per_atom": 53}, "notes_on_the_results": {"notes": ["Through its 6 O, Zn shares edges with 3 Ni and 1 Ge, and corners with 6 Ge. Through its 6 O, Ni shares edges with 3 Zn and 2 Ni, and corners with 6 Ge. Through its 4 O, Ge1 shares corners with 4 Zn, 3 Ni and 2 Ge (Ge–O–Ge 121°). Through its 4 O, Ge2 shares an edge with 1 Zn, and corners with 2 Zn, 3 Ni and 2 Ge (Ge–O–Ge 127°).", "Another structure of this formula, one from the Materials Project in space group C2/c, lies 6 meV per atom below the crystal. That structure has a formation energy of −1.746 eV per atom and 11.0 Å³ per atom, and is listed with 20 atoms in its primitive cell. On its own mesh of k-points, that structure's gap is 2.5 eV in r²SCAN+U (a full calculation may find another magnetic order, and a gap that differs by about 1 eV).", "Occupations of the d shells' natural orbitals, out of 1 for each spin, with U = 2.4 eV on Ni: Ni, majority 1.00 × 3, 0.99 × 2 and minority 1.00 × 3, 0.13, 0.12.", "The band gap is direct, at Γ. The valence bands are as high at the zone-boundary point k = (0.5, 0, 0), to within 0.01 eV. Here k is in the reciprocal axes of the conventional cell."]}, "run_times": {"relaxation_and_ground_state": ["The learned potential PET-OMat, first guess at the structure, which DFT may not use (40 atoms): 20 s on 4 vCPUs (AMD EPYC).", "r²SCAN+U single point, 19 runs (spin-polarised): from 8 s (40 atoms, 24 k-points, light settings) to 1.9 min (40 atoms, 84 k-points) on 16 vCPUs, summing to 8.3 min.", "r²SCAN+U single point (40 atoms, 24 k-points, light settings): 37 s on 4 vCPUs (Intel Xeon).", "r²SCAN+U relaxation (40 atoms, 24 k-points, spin-polarised, 6 steps): 33 s on 16 vCPUs (AMD EPYC).", "r²SCAN+U single point with band energies, 2 runs (40 atoms, 84 k-points, spin-polarised): 72 s (bands at 10 k-points) and 1.9 min (bands at 66 k-points) on 16 vCPUs (AMD EPYC).", "Together these used 3.2 vCPU-hours."]}}